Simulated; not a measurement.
{"material": "amorphous Co₆₇B₂₄Si₉", "nominal_atomic_percent": {"B": 24.0, "Co": 67.0, "Si": 9.0}, "how_its_cells_were_made": "The learned potential PET-OMat-S 1.0 cooled 4 melts of about 100 atoms (starting temperature 2400 to 2700 K) at 67 to 75 K/ps, with its pressure corrected to DFT's, to 45% of their starting temperature, and then to 300 K in a few ps. VASP, in r²SCAN at one k-point, with collinear spin from a ferromagnetic start, then relaxed each glass's atoms and volume at 0 K. So fast a quench leaves more disorder than a real glass has, and the composition may really crystallise or unmix.", "cell": "Number 2 of 4. One cell's values scatter about the glass's.", "atoms_in_the_cell": {"B": 24, "Co": 68, "Si": 9}, "structure": {"method": "A learned potential's quench, relaxed in r²SCAN by VASP.", "cubic_cell_side_angstrom": 9.866, "positions_angstrom": {"B": [[2.23, 1.4, 4.93], [7.58, 8.29, 8.12], [5.36, 0.73, 5.96], [5.83, 5.23, 2.77], [1.52, 2.9, 0.96], [4.49, 7.76, 3.53], [9.78, 0.25, 9.68], [7.67, 1.38, 7.79], [3.23, 6.3, 7.1], [3.24, 2.77, 5.54], [7.98, 6.61, 1.22], [4.61, 7.28, 6.68], [3.95, 3.6, 2.87], [7.27, 5.49, 7.6], [9.46, 3.16, 5.88], [1.83, 4.04, 7.94], [3.63, 0.16, 1.28], [8.12, 0.74, 0.6], [0.99, 1.86, 2.24], [2.89, 8.63, 0.27], [9.48, 6.64, 4.18], [2.47, 5.14, 4.07], [5.81, 1.51, 2.68], [0.62, 8.22, 7.09]], "Co": [[2.16, 2.45, 9.03], [3.45, 0.88, 6.44], [9.63, 6.49, 9.78], [8.55, 8.54, 0.27], [8.43, 5.74, 5.74], [0.89, 4.47, 9.74], [8.98, 6.98, 7.66], [5.56, 2.66, 5.81], [2.69, 8.36, 6.92], [1.43, 2.5, 6.49], [3.59, 0.29, 9.01], [9.67, 3.52, 2.43], [3.98, 6.01, 2.69], [2.21, 3.14, 3.79], [5.04, 8.56, 0.64], [0.05, 4.61, 7.17], [7.57, 3.46, 7.06], [5.92, 4.37, 8.82], [1.56, 6.59, 3.17], [6.26, 7.14, 2.17], [2.26, 6.61, 0.66], [3.79, 3.34, 7.33], [1.53, 6.27, 8.08], [6.0, 3.35, 3.35], [4.21, 1.8, 4.04], [7.07, 9.62, 2.05], [9.49, 2.38, 8.09], [1.7, 0.51, 0.71], [8.64, 7.82, 2.76], [7.87, 5.41, 3.36], [0.93, 9.86, 5.83], [4.23, 4.38, 4.71], [1.12, 8.46, 9.07], [8.81, 8.24, 5.51], [4.91, 4.02, 1.26], [2.29, 4.8, 6.11], [1.0, 6.82, 5.69], [8.42, 4.56, 9.1], [9.58, 2.19, 0.46], [8.11, 3.07, 4.41], [3.26, 2.19, 1.61], [9.14, 9.59, 7.84], [2.29, 4.55, 1.85], [5.69, 6.45, 4.5], [6.99, 9.63, 6.66], [6.94, 6.75, 9.32], [2.95, 8.32, 2.26], [3.4, 6.73, 5.06], [3.33, 4.89, 9.13], [9.78, 5.69, 1.97], [4.83, 9.61, 2.9], [8.71, 1.31, 6.03], [0.75, 8.64, 3.81], [6.56, 0.88, 4.38], [0.38, 4.67, 4.49], [3.86, 7.39, 8.76], [2.25, 0.61, 3.11], [6.7, 7.21, 6.64], [4.97, 8.73, 5.36], [7.25, 2.45, 9.51], [7.24, 4.62, 1.24], [5.1, 5.36, 6.84], [5.64, 1.62, 7.9], [9.54, 0.31, 2.03], [5.46, 1.15, 0.82], [6.76, 9.73, 9.19], [0.31, 1.85, 4.18], [7.7, 2.12, 2.13]], "Si": [[1.5, 0.6, 7.98], [0.75, 8.23, 1.48], [4.95, 6.1, 0.48], [8.65, 0.16, 4.04], [6.6, 4.57, 5.24], [6.84, 8.38, 4.17], [2.86, 9.0, 4.68], [5.01, 9.14, 7.65], [4.35, 2.66, 9.44]]}}, "density": {"method": "The volume that VASP's r²SCAN gave after the learned potential's quench.", "known_error": "Against 31 measured amorphous metals it was 3% high on average, and its root-mean-square error in a change was 9%.", "g_per_cm3": 7.81}}